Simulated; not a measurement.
{"formula": "ZrOsSi", "space_group": "Pnma", "property": "electric field gradients and quadrupole couplings", "method": {"name": "r²SCAN", "program": "dft", "known_error": "These runs use's own PAW data, which differ from the ground state's."}, "notes": ["The gradients are for atoms at rest. Vzz is the tensor's principal value of largest size. A coupling is the size of eQVzz/h, for the isotope's tabulated quadrupole moment Q (Stone, IAEA, INDC(NDS)-0833, 2021).", "Spin–orbit coupling is left out, which can move the gradients at and beside Os. In our tests it moved some heavy elements' by next to nothing, and Bi's in Bi₂Se₃ by over half.", "We haven't compared a gradient at Os with measurement, so the known error doesn't cover it."], "caution": "Some of these results are doubtful; see the notes after them.", "values": {"sites": {"Zr": {"Vzz_1e21_V_per_m2": -4.31, "asymmetry": 0.64, "isotope": "91Zr", "quadrupole_coupling_size_MHz": 18.3, "highest_NQR_line_MHz": 5.15}, "Os": {"Vzz_1e21_V_per_m2": -11.6, "asymmetry": 0.83, "Vzz_axis": "at 71° to its shortest bond (to Si)", "isotope": "189Os", "quadrupole_coupling_size_MHz": 241, "highest_NQR_line_MHz": 134}, "Si": {"Vzz_1e21_V_per_m2": 1.85, "asymmetry": 0.31}}}, "structure": {"cell": {"a": 6.44, "b": 4.071, "c": 7.41}, "sites": [["Zr", "4c", 0.0083, 0.25, 0.1857], ["Os", "4c", 0.1616, 0.25, 0.5588], ["Si", "4c", 0.2896, 0.25, 0.8794]], "relaxed_in": "r²SCAN", "starting_structure": "a calculated one from the Materials Project"}, "ground_state": {"method": "r²SCAN", "program": "dft", "energy_above_hull_meV_per_atom": 5, "magnetic_order": "none"}, "notes_on_the_results": {"notes": ["By Löwdin's projections in the DFT code, Os's d orbitals hold 7.16 electrons, and dxy + dx²−y² − (dxz + dyz)/2 − dz² is 0.00, with z along the axis of Vzz. These counts move charge from anions to cations, so they compare only between sites with like neighbours, and to about 0.03 electron. A positive imbalance makes Vzz more positive, but uneven p orbitals, which aren't counted, often outweigh it.", "At Zr and Si, a coarser mesh of k-points may change the gradient by up to a quarter, or by 0.04 × 10²¹ V/m² where it is small.", "Where the asymmetry is near 1, Vzz's sign and axis say little.", "The remaining notes are on the crystal's structure and ground state.", "The crystal lies 5 meV per atom above another structure of this formula, one built by analogy with a form of HfOsSi, in space group Ima2."]}, "run_times": {"this_property": ["r²SCAN single point with electric field gradients (12 atoms, 924 k-points): 1.9 min on 4 vCPUs (Intel Xeon).", "r²SCAN single point with electric field gradients on a coarser k-mesh as a check (12 atoms, 450 k-points): 18 s on 4 vCPUs (Intel Xeon).", "r²SCAN single point (12 atoms, 450 k-points): 31 s on 4 vCPUs (AMD EPYC).", "Together these used 11 vCPU-minutes."]}}